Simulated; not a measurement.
{"material": "amorphous Y₀.₈Ta₀.₂O₁.₇ on GaN", "family": "amorphous insulators on GaN and silicon carbide", "design": {"channel": "GaN", "host": "Y", "guest": "Ta", "share": 0.2, "nitrogen": 0}, "what": "one periodic stack of amorphous Y₀.₈Ta₀.₂O₁.₇ and GaN(0001), with two interfaces", "formula": "Ga120Ta8Y32H18N120O77", "method": "Quenched from the melt with the learned potential PET-MAD, and partly relaxed in r²SCAN with the channel's inner planes held. The barriers use this stack's line-up, HSE06 edges for the channel, and dielectric-dependent PBE0 edges for the vibrating glass. The channel is two mirrored halves, whose backs are capped with hydrogen and face each other across a gap.", "check_against_measurements": {"summary": "Barriers for holes were compared with 18 photoemission values from three groups, mostly of simple oxides on GaN. A change of insulator within one group's values was 0.63 eV off, against 1.03 eV for predicting no change, but among the metal oxides alone it was hardly better than predicting no change. Barriers for electrons failed the same check (1.6 eV off, no better than no change), and oxynitrides, the interface's own dipole and the other properties are unchecked.", "properties": {"barrier for holes": {"bar": "missed, with an error in a change of 0.63 eV, where 0.5 was allowed and predicting no change gives 1.03", "least_change_taken_as_resolved": "0.65 eV"}}, "failed": {"barrier for electrons": "an error in a change of 1.63 eV, against a bar of 0.50 and 1.60 for predicting no change"}}, "known_limit": "Against 12 measured cases on GaN and SiC, ten of this method's conduction edges were within about 0.8 eV, as often high as low. MgO's was about 3 eV too low, and that of an oxide of Al and Ti 1.5 eV too high. So a change in the barrier for electrons between insulators was no better than predicting none.", "caveats": ["By our own rule, a cell is partly crystallised if its cations' strongest Bragg peak is over half a perfect crystal's. Glassy ones have 0.15 to 0.4 of it, and some lie between.", "The hybrid's gaps of these glasses can miss those of real films by about 2 eV either way. Silica's is 9.9 eV against a measured 8.9 (Afanas'ev and Stesmans, 2000), and MgO's barriers on GaN are 2.3 eV for holes and 0.1 for electrons, against a measured 1.2 and 2.8 (Supardan and colleagues, 2019)."], "quench_ps": 13.8, "partly_crystallised": false, "strongest_bragg_peak_of_the_cations": 0.227, "barriers_ev": {"electrons": 1.888, "holes": 0.796}, "r2scan_gap_at_one_k_point_ev": 1.986, "largest_force_left_ev_angstrom": 0.047, "structure_from_learned_potential": {"lattice_angstrom": [[9.567, 5.524, 0.0], [-9.567, 5.524, 0.0], [0.0, 0.0, 47.16]], "sites_fractional": [["Ga", 0.9936, 0.494, 0.5946], ["Ga", 0.1601, 0.8327, 0.5859], ["Ga", 0.9985, 0.0038, 0.5921], ["Ga", 0.1665, 0.3288, 0.5958], ["Ga", 0.3269, 0.667, 0.598], ["Ga", 0.3293, 0.1678, 0.5942], ["Ga", 0.4968, 0.5041, 0.5957], ["Ga", 0.6667, 0.8358, 0.5949], ["Ga", 0.4886, 0.996, 0.5956], ["Ga", 0.6608, 0.329, 0.5958], ["Ga", 0.8284, 0.666, 0.596], ["Ga", 0.8245, 0.1613, 0.5933], ["N", 0.1612, 0.6644, 0.5816], ["N", 0.3269, 0.0006, 0.58], ["N", 0.1664, 0.1676, 0.5796], ["N", 0.3281, 0.5017, 0.5826], ["N", 0.495, 0.8316, 0.5825], ["N", 0.4975, 0.3358, 0.582], ["N", 0.6645, 0.6672, 0.5815], ["N", 0.8295, 0.999, 0.58], ["N", 0.657, 0.1625, 0.5811], ["N", 0.8278, 0.498, 0.5821], ["N", 0.9926, 0.831, 0.5802], ["N", 0.9977, 0.3289, 0.5816], ["Ga", 0.1667, 0.664, 0.5392], ["Ga", 0.3351, 0.0024, 0.5385], ["Ga", 0.1672, 0.1677, 0.5391], ["Ga", 0.3327, 0.5002, 0.5407], ["Ga", 0.4994, 0.8329, 0.5407], ["Ga", 0.5004, 0.3345, 0.5403], ["Ga", 0.6662, 0.6666, 0.5402], ["Ga", 0.8321, 0.9997, 0.5392], ["Ga", 0.6654, 0.1665, 0.5399], ["Ga", 0.8322, 0.4996, 0.5404], ["Ga", 0.9967, 0.8326, 0.5385], ["Ga", 0.0002, 0.3322, 0.5401], ["N", 0.0, 0.5, 0.5263], ["N", 0.1667, 0.8333, 0.5263], ["N", 0.0, 0.0, 0.5263], ["N", 0.1667, 0.3333, 0.5263], ["N", 0.3333, 0.6667, 0.5263], ["N", 0.3333, 0.1667, 0.5263], ["N", 0.5, 0.5, 0.5263], ["N", 0.6667, 0.8333, 0.5263], ["N", 0.5, 0.0, 0.5263], ["N", 0.6667, 0.3333, 0.5263], ["N", 0.8333, 0.6667, 0.5263], ["N", 0.8333, 0.1667, 0.5263], ["Ga", 0.0, 0.5, 0.4848], ["Ga", 0.1667, 0.8333, 0.4848], ["Ga", 0.0, 0.0, 0.4848], ["Ga", 0.1667, 0.3333, 0.4848], ["Ga", 0.3333, 0.6667, 0.4848], ["Ga", 0.3333, 0.1667, 0.4848], ["Ga", 0.5, 0.5, 0.4848], ["Ga", 0.6667, 0.8333, 0.4848], ["Ga", 0.5, 0.0, 0.4848], ["Ga", 0.6667, 0.3333, 0.4848], ["Ga", 0.8333, 0.6667, 0.4848], ["Ga", 0.8333, 0.1667, 0.4848], ["N", 0.1667, 0.6667, 0.4712], ["N", 0.3333, 1.0, 0.4712], ["N", 0.1667, 0.1667, 0.4712], ["N", 0.3333, 0.5, 0.4712], ["N", 0.5, 0.8333, 0.4712], ["N", 0.5, 0.3333, 0.4712], ["N", 0.6667, 0.6667, 0.4712], ["N", 0.8333, 1.0, 0.4712], ["N", 0.6667, 0.1667, 0.4712], ["N", 0.8333, 0.5, 0.4712], ["N", 0.0, 0.8333, 0.4712], ["N", 1.0, 0.3333, 0.4712], ["Ga", 0.1667, 0.6667, 0.4297], ["Ga", 0.3333, 1.0, 0.4297], ["Ga", 0.1667, 0.1667, 0.4297], ["Ga", 0.3333, 0.5, 0.4297], ["Ga", 0.5, 0.8333, 0.4297], ["Ga", 0.5, 0.3333, 0.4297], ["Ga", 0.6667, 0.6667, 0.4297], ["Ga", 0.8333, 1.0, 0.4297], ["Ga", 0.6667, 0.1667, 0.4297], ["Ga", 0.8333, 0.5, 0.4297], ["Ga", 0.0, 0.8333, 0.4297], ["Ga", 1.0, 0.3333, 0.4297], ["N", 0.0, 0.5, 0.4162], ["N", 0.1667, 0.8333, 0.4162], ["N", 0.0, 0.0, 0.4162], ["N", 0.1667, 0.3333, 0.4162], ["N", 0.3333, 0.6667, 0.4162], ["N", 0.3333, 0.1667, 0.4162], ["N", 0.5, 0.5, 0.4162], ["N", 0.6667, 0.8333, 0.4162], ["N", 0.5, 0.0, 0.4162], ["N", 0.6667, 0.3333, 0.4162], ["N", 0.8333, 0.6667, 0.4162], ["N", 0.8333, 0.1667, 0.4162], ["Ga", 0.0, 0.5, 0.3747], ["Ga", 0.1667, 0.8333, 0.3747], ["Ga", 0.0, 0.0, 0.3747], ["Ga", 0.1667, 0.3333, 0.3747], ["Ga", 0.3333, 0.6667, 0.3747], ["Ga", 0.3333, 0.1667, 0.3747], ["Ga", 0.5, 0.5, 0.3747], ["Ga", 0.6667, 0.8333, 0.3747], ["Ga", 0.5, 0.0, 0.3747], ["Ga", 0.6667, 0.3333, 0.3747], ["Ga", 0.8333, 0.6667, 0.3747], ["Ga", 0.8333, 0.1667, 0.3747], ["N", 0.1667, 0.6667, 0.3611], ["N", 0.3333, 1.0, 0.3611], ["N", 0.1667, 0.1667, 0.3611], ["N", 0.3333, 0.5, 0.3611], ["N", 0.5, 0.8333, 0.3611], ["N", 0.5, 0.3333, 0.3611], ["N", 0.6667, 0.6667, 0.3611], ["N", 0.8333, 1.0, 0.3611], ["N", 0.6667, 0.1667, 0.3611], ["N", 0.8333, 0.5, 0.3611], ["N", 0.0, 0.8333, 0.3611], ["N", 1.0, 0.3333, 0.3611], ["H", 0.3333, 1.0, 0.3395], ["H", 0.1667, 0.1667, 0.3395], ["H", 0.3333, 0.5, 0.3395], ["H", 0.5, 0.8333, 0.3395], ["H", 0.6667, 0.6667, 0.3395], ["H", 0.6667, 0.1667, 0.3395], ["H", 0.8333, 0.5, 0.3395], ["H", 0.0, 0.8333, 0.3395], ["H", 1.0, 0.3333, 0.3395], ["Ga", 0.0024, 0.5101, 0.9974], ["Ga", 0.1758, 0.8386, 0.9998], ["Ga", 0.0081, 0.0044, 0.9979], ["Ga", 0.1737, 0.334, 0.9972], ["Ga", 0.3303, 0.663, 0.0008], ["Ga", 0.3365, 0.1691, 0.9979], ["Ga", 0.5021, 0.5041, 0.9999], ["Ga", 0.6663, 0.8337, 0.0083], ["Ga", 0.5064, 0.0047, 0.0011], ["Ga", 0.669, 0.3403, 0.9984], ["Ga", 0.8406, 0.6766, 0.9987], ["Ga", 0.8354, 0.1721, 0.0007], ["N", 0.1672, 0.6686, 0.0142], ["N", 0.3404, 0.0068, 0.0136], ["N", 0.17, 0.169, 0.0129], ["N", 0.3341, 0.4983, 0.0139], ["N", 0.4991, 0.833, 0.0148], ["N", 0.5011, 0.3358, 0.0127], ["N", 0.6714, 0.6693, 0.0145], ["N", 0.8371, 0.0019, 0.0127], ["N", 0.6708, 0.1748, 0.014], ["N", 0.8349, 0.5061, 0.0126], ["N", 0.0071, 0.8402, 0.013], ["N", 0.0068, 0.3404, 0.0115], ["Ga", 0.1658, 0.6665, 0.0549], ["Ga", 0.3337, 0.0013, 0.0548], ["Ga", 0.1678, 0.1676, 0.0543], ["Ga", 0.3329, 0.4989, 0.0548], ["Ga", 0.4977, 0.833, 0.0563], ["Ga", 0.4999, 0.3327, 0.0543], ["Ga", 0.6674, 0.6646, 0.056], ["Ga", 0.8365, 0.0023, 0.0556], ["Ga", 0.6672, 0.1685, 0.0551], ["Ga", 0.8338, 0.5004, 0.0542], ["Ga", 0.0011, 0.8343, 0.0544], ["Ga", 0.0027, 0.3361, 0.0538], ["N", 0.0, 0.5, 0.0686], ["N", 0.1667, 0.8333, 0.0686], ["N", 0.0, 0.0, 0.0686], ["N", 0.1667, 0.3333, 0.0686], ["N", 0.3333, 0.6667, 0.0686], ["N", 0.3333, 0.1667, 0.0686], ["N", 0.5, 0.5, 0.0686], ["N", 0.6667, 0.8333, 0.0686], ["N", 0.5, 0.0, 0.0686], ["N", 0.6667, 0.3333, 0.0686], ["N", 0.8333, 0.6667, 0.0686], ["N", 0.8333, 0.1667, 0.0686], ["Ga", 0.0, 0.5, 0.1101], ["Ga", 0.1667, 0.8333, 0.1101], ["Ga", 0.0, 0.0, 0.1101], ["Ga", 0.1667, 0.3333, 0.1101], ["Ga", 0.3333, 0.6667, 0.1101], ["Ga", 0.3333, 0.1667, 0.1101], ["Ga", 0.5, 0.5, 0.1101], ["Ga", 0.6667, 0.8333, 0.1101], ["Ga", 0.5, 0.0, 0.1101], ["Ga", 0.6667, 0.3333, 0.1101], ["Ga", 0.8333, 0.6667, 0.1101], ["Ga", 0.8333, 0.1667, 0.1101], ["N", 0.1667, 0.6667, 0.1237], ["N", 0.3333, 1.0, 0.1237], ["N", 0.1667, 0.1667, 0.1237], ["N", 0.3333, 0.5, 0.1237], ["N", 0.5, 0.8333, 0.1237], ["N", 0.5, 0.3333, 0.1237], ["N", 0.6667, 0.6667, 0.1237], ["N", 0.8333, 1.0, 0.1237], ["N", 0.6667, 0.1667, 0.1237], ["N", 0.8333, 0.5, 0.1237], ["N", 0.0, 0.8333, 0.1237], ["N", 1.0, 0.3333, 0.1237], ["Ga", 0.1667, 0.6667, 0.1652], ["Ga", 0.3333, 1.0, 0.1652], ["Ga", 0.1667, 0.1667, 0.1652], ["Ga", 0.3333, 0.5, 0.1652], ["Ga", 0.5, 0.8333, 0.1652], ["Ga", 0.5, 0.3333, 0.1652], ["Ga", 0.6667, 0.6667, 0.1652], ["Ga", 0.8333, 1.0, 0.1652], ["Ga", 0.6667, 0.1667, 0.1652], ["Ga", 0.8333, 0.5, 0.1652], ["Ga", 0.0, 0.8333, 0.1652], ["Ga", 1.0, 0.3333, 0.1652], ["N", 0.0, 0.5, 0.1788], ["N", 0.1667, 0.8333, 0.1788], ["N", 0.0, 0.0, 0.1788], ["N", 0.1667, 0.3333, 0.1788], ["N", 0.3333, 0.6667, 0.1788], ["N", 0.3333, 0.1667, 0.1788], ["N", 0.5, 0.5, 0.1788], ["N", 0.6667, 0.8333, 0.1788], ["N", 0.5, 0.0, 0.1788], ["N", 0.6667, 0.3333, 0.1788], ["N", 0.8333, 0.6667, 0.1788], ["N", 0.8333, 0.1667, 0.1788], ["Ga", 0.0, 0.5, 0.2203], ["Ga", 0.1667, 0.8333, 0.2203], ["Ga", 0.0, 0.0, 0.2203], ["Ga", 0.1667, 0.3333, 0.2203], ["Ga", 0.3333, 0.6667, 0.2203], ["Ga", 0.3333, 0.1667, 0.2203], ["Ga", 0.5, 0.5, 0.2203], ["Ga", 0.6667, 0.8333, 0.2203], ["Ga", 0.5, 0.0, 0.2203], ["Ga", 0.6667, 0.3333, 0.2203], ["Ga", 0.8333, 0.6667, 0.2203], ["Ga", 0.8333, 0.1667, 0.2203], ["N", 0.1667, 0.6667, 0.2339], ["N", 0.3333, 1.0, 0.2339], ["N", 0.1667, 0.1667, 0.2339], ["N", 0.3333, 0.5, 0.2339], ["N", 0.5, 0.8333, 0.2339], ["N", 0.5, 0.3333, 0.2339], ["N", 0.6667, 0.6667, 0.2339], ["N", 0.8333, 1.0, 0.2339], ["N", 0.6667, 0.1667, 0.2339], ["N", 0.8333, 0.5, 0.2339], ["N", 0.0, 0.8333, 0.2339], ["N", 1.0, 0.3333, 0.2339], ["H", 0.3333, 1.0, 0.2555], ["H", 0.1667, 0.1667, 0.2555], ["H", 0.3333, 0.5, 0.2555], ["H", 0.5, 0.8333, 0.2555], ["H", 0.6667, 0.6667, 0.2555], ["H", 0.6667, 0.1667, 0.2555], ["H", 0.8333, 0.5, 0.2555], ["H", 0.0, 0.8333, 0.2555], ["H", 1.0, 0.3333, 0.2555], ["Y", 0.4924, 0.3556, 0.6595], ["Y", 0.3297, 0.3192, 0.7411], ["Y", 0.9099, 0.2072, 0.8681], ["O", 0.6755, 0.7418, 0.6899], ["Y", 0.6836, 0.5306, 0.9358], ["O", 0.107, 0.1795, 0.7334], ["Y", 0.8104, 0.8838, 0.8126], ["Y", 0.1938, 0.5963, 0.8677], ["Y", 0.9846, 0.2968, 0.6543], ["O", 0.5296, 0.1178, 0.7057], ["O", 0.5022, 0.0153, 0.905], ["O", 0.2222, 0.148, 0.7783], ["O", 0.1447, 0.9562, 0.6685], ["O", 0.9912, 0.1118, 0.6776], ["O", 0.5227, 0.4913, 0.9039], ["O", 0.4806, 0.7427, 0.9135], ["Y", 0.6298, 0.1208, 0.6588], ["O", 0.3625, 0.6778, 0.7965], ["O", 0.7927, 0.3429, 0.8668], ["O", 0.5352, 0.998, 0.9633], ["O", 0.6007, 0.7854, 0.8333], ["O", 0.4886, 0.8814, 0.6771], ["O", 0.3247, 0.1796, 0.6333], ["O", 0.835, 0.2799, 0.6878], ["Y", 0.825, 0.5629, 0.8581], ["O", 0.9455, 0.1145, 0.7821], ["Y", 0.5762, 0.8621, 0.8762], ["O", 0.3375, 0.3134, 0.831], ["Y", 0.4794, 0.8978, 0.8116], ["O", 0.7909, 0.9282, 0.891], ["O", 0.0177, 0.0267, 0.9585], ["O", 0.6728, 0.9747, 0.718], ["O", 0.2058, 0.7668, 0.9017], ["Y", 0.5093, 0.6997, 0.6592], ["Y", 0.7119, 0.5086, 0.778], ["O", 0.8137, 0.2352, 0.7491], ["Y", 0.017, 0.3602, 0.937], ["O", 0.8294, 0.2035, 0.9111], ["Y", 0.3953, 0.161, 0.8034], ["O", 0.8532, 0.6184, 0.9027], ["O", 0.5227, 0.5333, 0.9621], ["Ta", 0.7858, 0.1447, 0.7841], ["O", 0.2773, 0.4262, 0.7777], ["Ta", 0.4802, 0.9314, 0.715], ["O", 0.6839, 0.8389, 0.6339], ["O", 0.8483, 0.7032, 0.9602], ["O", 0.4889, 0.167, 0.8468], ["Ta", 0.6791, 0.2368, 0.8368], ["O", 0.8319, 0.1695, 0.9622], ["O", 0.1767, 0.9824, 0.8486], ["Ta", 0.4218, 0.4052, 0.8699], ["Ta", 0.1664, 0.1303, 0.6595], ["Ta", 0.0531, 0.0071, 0.757], ["O", 0.098, 0.3732, 0.8483], ["Y", 0.1011, 0.8194, 0.8188], ["O", 0.0408, 0.6328, 0.8432], ["Y", 0.3711, 0.5335, 0.9314], ["O", 0.0125, 0.0092, 0.6301], ["O", 0.3756, 0.5414, 0.862], ["O", 0.7181, 0.4077, 0.8163], ["O", 0.4528, 0.797, 0.7455], ["O", 0.5888, 0.4989, 0.8492], ["Ta", 0.3155, 0.5998, 0.7591], ["O", 0.6513, 0.3172, 0.6355], ["Y", 0.0338, 0.7256, 0.9325], ["Y", 0.9903, 0.9478, 0.8734], ["O", 0.1708, 0.4836, 0.9074], ["O", 0.3722, 0.8269, 0.8533], ["Y", 0.4782, 0.5802, 0.8167], ["O", 0.3167, 0.683, 0.6368], ["Y", 0.3246, 0.973, 0.8778], ["O", 0.8634, 0.2597, 0.8157], ["O", 0.6764, 0.0645, 0.8483], ["O", 0.886, 0.7764, 0.8419], ["Y", 0.8997, 0.1322, 0.7189], ["O", 0.8454, 0.6799, 0.6351], ["O", 0.3113, 0.9401, 0.799], ["O", 0.844, 0.5394, 0.7422], ["O", 0.6032, 0.1368, 0.7963], ["O", 0.2011, 0.8413, 0.962], ["O", 0.1357, 0.9691, 0.9118], ["O", 0.3027, 0.2586, 0.6867], ["O", 0.1622, 0.2971, 0.6348], ["Y", 0.0609, 0.6966, 0.7266], ["O", 0.6437, 0.6604, 0.7813], ["Y", 0.3713, 0.8334, 0.9367], ["O", 0.6762, 0.9463, 0.7844], ["Y", 0.6483, 0.1711, 0.9351], ["O", 0.4142, 0.5504, 0.7312], ["O", 0.1842, 0.326, 0.9568], ["Y", 0.1244, 0.2597, 0.8145], ["O", 0.8024, 0.1494, 0.6322], ["O", 0.283, 0.8311, 0.7087], ["O", 0.4462, 0.9957, 0.6332], ["O", 0.0339, 0.1506, 0.909], ["O", 0.9852, 0.4724, 0.633], ["Ta", 0.1849, 0.141, 0.9305], ["Y", 0.7024, 0.3266, 0.7233], ["O", 0.5314, 0.3306, 0.7578], ["Y", 0.6519, 0.7748, 0.7362], ["O", 0.3047, 0.2464, 0.8982], ["Y", 0.8584, 0.8567, 0.6606], ["O", 0.6661, 0.4272, 0.6882], ["O", 0.964, 0.0722, 0.8403], ["O", 0.8752, 0.9308, 0.7365], ["O", 0.0396, 0.6594, 0.6817], ["O", 0.9955, 0.5241, 0.9582], ["O", 0.3181, 0.1633, 0.9585], ["O", 0.6635, 0.3479, 0.9587], ["O", 0.119, 0.9116, 0.7371], ["Y", 0.8505, 0.5155, 0.6601], ["O", 0.9749, 0.869, 0.7873], ["Y", 0.2515, 0.8201, 0.6629], ["Y", 0.8433, 0.0159, 0.9327], ["O", 0.3283, 0.6521, 0.9628], ["O", 0.1504, 0.5788, 0.7467], ["O", 0.4989, 0.5214, 0.635]]}, "structure_after_r2scan": {"lattice_angstrom": [[9.567, 5.524, 0.0], [-9.567, 5.524, 0.0], [0.0, 0.0, 47.16]], "sites_fractional": [["Ga", 0.9949, 0.4929, 0.595], ["Ga", 0.1613, 0.8323, 0.5863], ["Ga", 0.9996, 0.003, 0.5928], ["Ga", 0.1671, 0.3277, 0.5962], ["Ga", 0.3281, 0.6666, 0.5982], ["Ga", 0.3299, 0.1667, 0.5946], ["Ga", 0.4976, 0.5034, 0.5959], ["Ga", 0.6681, 0.8348, 0.5953], ["Ga", 0.49, 0.9956, 0.5961], ["Ga", 0.6618, 0.3283, 0.596], ["Ga", 0.8296, 0.6652, 0.5963], ["Ga", 0.8253, 0.1605, 0.5939], ["N", 0.1622, 0.6638, 0.5818], ["N", 0.3283, 0.0002, 0.5802], ["N", 0.1671, 0.1666, 0.5798], ["N", 0.3287, 0.5008, 0.5828], ["N", 0.4966, 0.8313, 0.5827], ["N", 0.4981, 0.335, 0.5822], ["N", 0.6655, 0.6664, 0.5816], ["N", 0.8309, 0.9985, 0.5803], ["N", 0.6584, 0.162, 0.5813], ["N", 0.8292, 0.4975, 0.5822], ["N", 0.9936, 0.8305, 0.5804], ["N", 0.9984, 0.3278, 0.5817], ["Ga", 0.1667, 0.6639, 0.5395], ["Ga", 0.3353, 0.0025, 0.5388], ["Ga", 0.1673, 0.1676, 0.5394], ["Ga", 0.3326, 0.5, 0.541], ["Ga", 0.4997, 0.833, 0.541], ["Ga", 0.5005, 0.3344, 0.5406], ["Ga", 0.6663, 0.6666, 0.5404], ["Ga", 0.8323, 0.9997, 0.5395], ["Ga", 0.6656, 0.1664, 0.5402], ["Ga", 0.8323, 0.4996, 0.5406], ["Ga", 0.9967, 0.8327, 0.5388], ["Ga", 0.0003, 0.3319, 0.5404], ["N", 0.0, 0.5, 0.5263], ["N", 0.1667, 0.8333, 0.5263], ["N", 0.0, 0.0, 0.5263], ["N", 0.1667, 0.3333, 0.5263], ["N", 0.3333, 0.6667, 0.5263], ["N", 0.3333, 0.1667, 0.5263], ["N", 0.5, 0.5, 0.5263], ["N", 0.6667, 0.8333, 0.5263], ["N", 0.5, 0.0, 0.5263], ["N", 0.6667, 0.3333, 0.5263], ["N", 0.8333, 0.6667, 0.5263], ["N", 0.8333, 0.1667, 0.5263], ["Ga", 0.0, 0.5, 0.4848], ["Ga", 0.1667, 0.8333, 0.4848], ["Ga", 0.0, 0.0, 0.4848], ["Ga", 0.1667, 0.3333, 0.4848], ["Ga", 0.3333, 0.6667, 0.4848], ["Ga", 0.3333, 0.1667, 0.4848], ["Ga", 0.5, 0.5, 0.4848], ["Ga", 0.6667, 0.8333, 0.4848], ["Ga", 0.5, 0.0, 0.4848], ["Ga", 0.6667, 0.3333, 0.4848], ["Ga", 0.8333, 0.6667, 0.4848], ["Ga", 0.8333, 0.1667, 0.4848], ["N", 0.1667, 0.6667, 0.4712], ["N", 0.3333, 1.0, 0.4712], ["N", 0.1667, 0.1667, 0.4712], ["N", 0.3333, 0.5, 0.4712], ["N", 0.5, 0.8333, 0.4712], ["N", 0.5, 0.3333, 0.4712], ["N", 0.6667, 0.6667, 0.4712], ["N", 0.8333, 1.0, 0.4712], ["N", 0.6667, 0.1667, 0.4712], ["N", 0.8333, 0.5, 0.4712], ["N", 0.0, 0.8333, 0.4712], ["N", 1.0, 0.3333, 0.4712], ["Ga", 0.1667, 0.6667, 0.4297], ["Ga", 0.3333, 1.0, 0.4297], ["Ga", 0.1667, 0.1667, 0.4297], ["Ga", 0.3333, 0.5, 0.4297], ["Ga", 0.5, 0.8333, 0.4297], ["Ga", 0.5, 0.3333, 0.4297], ["Ga", 0.6667, 0.6667, 0.4297], ["Ga", 0.8333, 1.0, 0.4297], ["Ga", 0.6667, 0.1667, 0.4297], ["Ga", 0.8333, 0.5, 0.4297], ["Ga", 0.0, 0.8333, 0.4297], ["Ga", 1.0, 0.3333, 0.4297], ["N", 0.0, 0.5, 0.4162], ["N", 0.1667, 0.8333, 0.4162], ["N", 0.0, 0.0, 0.4162], ["N", 0.1667, 0.3333, 0.4162], ["N", 0.3333, 0.6667, 0.4162], ["N", 0.3333, 0.1667, 0.4162], ["N", 0.5, 0.5, 0.4162], ["N", 0.6667, 0.8333, 0.4162], ["N", 0.5, 0.0, 0.4162], ["N", 0.6667, 0.3333, 0.4162], ["N", 0.8333, 0.6667, 0.4162], ["N", 0.8333, 0.1667, 0.4162], ["Ga", 0.0, 0.5, 0.3747], ["Ga", 0.1667, 0.8333, 0.3747], ["Ga", 0.0, 0.0, 0.3747], ["Ga", 0.1667, 0.3333, 0.3747], ["Ga", 0.3333, 0.6667, 0.3747], ["Ga", 0.3333, 0.1667, 0.3747], ["Ga", 0.5, 0.5, 0.3747], ["Ga", 0.6667, 0.8333, 0.3747], ["Ga", 0.5, 0.0, 0.3747], ["Ga", 0.6667, 0.3333, 0.3747], ["Ga", 0.8333, 0.6667, 0.3747], ["Ga", 0.8333, 0.1667, 0.3747], ["N", 0.1667, 0.6667, 0.3611], ["N", 0.3333, 1.0, 0.3611], ["N", 0.1667, 0.1667, 0.3611], ["N", 0.3333, 0.5, 0.3611], ["N", 0.5, 0.8333, 0.3611], ["N", 0.5, 0.3333, 0.3611], ["N", 0.6667, 0.6667, 0.3611], ["N", 0.8333, 1.0, 0.3611], ["N", 0.6667, 0.1667, 0.3611], ["N", 0.8333, 0.5, 0.3611], ["N", 0.0, 0.8333, 0.3611], ["N", 1.0, 0.3333, 0.3611], ["H", 0.3333, 1.0, 0.3395], ["H", 0.1667, 0.1667, 0.3395], ["H", 0.3333, 0.5, 0.3395], ["H", 0.5, 0.8333, 0.3395], ["H", 0.6667, 0.6667, 0.3395], ["H", 0.6667, 0.1667, 0.3395], ["H", 0.8333, 0.5, 0.3395], ["H", 0.0, 0.8333, 0.3395], ["H", 1.0, 0.3333, 0.3395], ["Ga", 0.0028, 0.5079, 0.9976], ["Ga", 0.1764, 0.8368, 0.0], ["Ga", 0.0082, 0.0023, 0.998], ["Ga", 0.1751, 0.3325, 0.9974], ["Ga", 0.3304, 0.6605, 0.0011], ["Ga", 0.3368, 0.1675, 0.9984], ["Ga", 0.5032, 0.5025, 0.0002], ["Ga", 0.6667, 0.8323, 0.0081], ["Ga", 0.5065, 0.0031, 0.0015], ["Ga", 0.6695, 0.3375, 0.999], ["Ga", 0.8412, 0.6744, 0.9993], ["Ga", 0.8359, 0.1697, 0.0007], ["N", 0.1677, 0.6668, 0.0144], ["N", 0.3407, 0.0054, 0.0138], ["N", 0.1702, 0.1672, 0.013], ["N", 0.3351, 0.4964, 0.0141], ["N", 0.4992, 0.8313, 0.0148], ["N", 0.5017, 0.334, 0.013], ["N", 0.6722, 0.6684, 0.0146], ["N", 0.838, 0.0005, 0.013], ["N", 0.6718, 0.1726, 0.0142], ["N", 0.8355, 0.504, 0.0129], ["N", 0.0081, 0.8388, 0.0132], ["N", 0.0076, 0.3385, 0.0115], ["Ga", 0.1658, 0.6663, 0.0549], ["Ga", 0.3337, 0.0012, 0.0548], ["Ga", 0.1677, 0.1674, 0.0543], ["Ga", 0.3328, 0.4985, 0.0549], ["Ga", 0.4977, 0.8328, 0.0562], ["Ga", 0.4999, 0.3325, 0.0543], ["Ga", 0.6675, 0.6646, 0.0559], ["Ga", 0.8365, 0.0021, 0.0555], ["Ga", 0.6674, 0.1684, 0.0551], ["Ga", 0.8339, 0.5002, 0.0542], ["Ga", 0.0013, 0.8343, 0.0544], ["Ga", 0.0028, 0.3359, 0.0537], ["N", 0.0, 0.5, 0.0686], ["N", 0.1667, 0.8333, 0.0686], ["N", 0.0, 0.0, 0.0686], ["N", 0.1667, 0.3333, 0.0686], ["N", 0.3333, 0.6667, 0.0686], ["N", 0.3333, 0.1667, 0.0686], ["N", 0.5, 0.5, 0.0686], ["N", 0.6667, 0.8333, 0.0686], ["N", 0.5, 0.0, 0.0686], ["N", 0.6667, 0.3333, 0.0686], ["N", 0.8333, 0.6667, 0.0686], ["N", 0.8333, 0.1667, 0.0686], ["Ga", 0.0, 0.5, 0.1101], ["Ga", 0.1667, 0.8333, 0.1101], ["Ga", 0.0, 0.0, 0.1101], ["Ga", 0.1667, 0.3333, 0.1101], ["Ga", 0.3333, 0.6667, 0.1101], ["Ga", 0.3333, 0.1667, 0.1101], ["Ga", 0.5, 0.5, 0.1101], ["Ga", 0.6667, 0.8333, 0.1101], ["Ga", 0.5, 0.0, 0.1101], ["Ga", 0.6667, 0.3333, 0.1101], ["Ga", 0.8333, 0.6667, 0.1101], ["Ga", 0.8333, 0.1667, 0.1101], ["N", 0.1667, 0.6667, 0.1237], ["N", 0.3333, 1.0, 0.1237], ["N", 0.1667, 0.1667, 0.1237], ["N", 0.3333, 0.5, 0.1237], ["N", 0.5, 0.8333, 0.1237], ["N", 0.5, 0.3333, 0.1237], ["N", 0.6667, 0.6667, 0.1237], ["N", 0.8333, 1.0, 0.1237], ["N", 0.6667, 0.1667, 0.1237], ["N", 0.8333, 0.5, 0.1237], ["N", 0.0, 0.8333, 0.1237], ["N", 1.0, 0.3333, 0.1237], ["Ga", 0.1667, 0.6667, 0.1652], ["Ga", 0.3333, 1.0, 0.1652], ["Ga", 0.1667, 0.1667, 0.1652], ["Ga", 0.3333, 0.5, 0.1652], ["Ga", 0.5, 0.8333, 0.1652], ["Ga", 0.5, 0.3333, 0.1652], ["Ga", 0.6667, 0.6667, 0.1652], ["Ga", 0.8333, 1.0, 0.1652], ["Ga", 0.6667, 0.1667, 0.1652], ["Ga", 0.8333, 0.5, 0.1652], ["Ga", 0.0, 0.8333, 0.1652], ["Ga", 1.0, 0.3333, 0.1652], ["N", 0.0, 0.5, 0.1788], ["N", 0.1667, 0.8333, 0.1788], ["N", 0.0, 0.0, 0.1788], ["N", 0.1667, 0.3333, 0.1788], ["N", 0.3333, 0.6667, 0.1788], ["N", 0.3333, 0.1667, 0.1788], ["N", 0.5, 0.5, 0.1788], ["N", 0.6667, 0.8333, 0.1788], ["N", 0.5, 0.0, 0.1788], ["N", 0.6667, 0.3333, 0.1788], ["N", 0.8333, 0.6667, 0.1788], ["N", 0.8333, 0.1667, 0.1788], ["Ga", 0.0, 0.5, 0.2203], ["Ga", 0.1667, 0.8333, 0.2203], ["Ga", 0.0, 0.0, 0.2203], ["Ga", 0.1667, 0.3333, 0.2203], ["Ga", 0.3333, 0.6667, 0.2203], ["Ga", 0.3333, 0.1667, 0.2203], ["Ga", 0.5, 0.5, 0.2203], ["Ga", 0.6667, 0.8333, 0.2203], ["Ga", 0.5, 0.0, 0.2203], ["Ga", 0.6667, 0.3333, 0.2203], ["Ga", 0.8333, 0.6667, 0.2203], ["Ga", 0.8333, 0.1667, 0.2203], ["N", 0.1667, 0.6667, 0.2339], ["N", 0.3333, 1.0, 0.2339], ["N", 0.1667, 0.1667, 0.2339], ["N", 0.3333, 0.5, 0.2339], ["N", 0.5, 0.8333, 0.2339], ["N", 0.5, 0.3333, 0.2339], ["N", 0.6667, 0.6667, 0.2339], ["N", 0.8333, 1.0, 0.2339], ["N", 0.6667, 0.1667, 0.2339], ["N", 0.8333, 0.5, 0.2339], ["N", 0.0, 0.8333, 0.2339], ["N", 1.0, 0.3333, 0.2339], ["H", 0.3333, 1.0, 0.2555], ["H", 0.1667, 0.1667, 0.2555], ["H", 0.3333, 0.5, 0.2555], ["H", 0.5, 0.8333, 0.2555], ["H", 0.6667, 0.6667, 0.2555], ["H", 0.6667, 0.1667, 0.2555], ["H", 0.8333, 0.5, 0.2555], ["H", 0.0, 0.8333, 0.2555], ["H", 1.0, 0.3333, 0.2555], ["Y", 0.4935, 0.3547, 0.6596], ["Y", 0.3357, 0.3181, 0.7429], ["Y", 0.9034, 0.2048, 0.8674], ["O", 0.6753, 0.7391, 0.6901], ["Y", 0.6844, 0.5227, 0.9366], ["O", 0.1112, 0.1756, 0.7338], ["Y", 0.8082, 0.8806, 0.8126], ["Y", 0.1965, 0.5931, 0.8687], ["Y", 0.9857, 0.2949, 0.6552], ["O", 0.5324, 0.116, 0.706], ["O", 0.502, 0.0078, 0.9056], ["O", 0.2212, 0.1452, 0.7795], ["O", 0.1483, 0.9563, 0.6692], ["O", 0.9924, 0.1108, 0.6784], ["O", 0.5243, 0.4821, 0.9047], ["O", 0.4964, 0.7457, 0.9156], ["Y", 0.6327, 0.1223, 0.6596], ["O", 0.3646, 0.6741, 0.7972], ["O", 0.7908, 0.3406, 0.8669], ["O", 0.5335, 0.9956, 0.9638], ["O", 0.6008, 0.782, 0.8343], ["O", 0.4953, 0.8822, 0.6775], ["O", 0.3248, 0.1775, 0.6334], ["O", 0.8353, 0.2811, 0.6876], ["Y", 0.824, 0.561, 0.8594], ["O", 0.9422, 0.1146, 0.7807], ["Y", 0.5783, 0.8612, 0.8769], ["O", 0.3234, 0.3075, 0.8332], ["Y", 0.4788, 0.8929, 0.8123], ["O", 0.7985, 0.9344, 0.8895], ["O", 0.016, 0.02, 0.9585], ["O", 0.6763, 0.9724, 0.719], ["O", 0.2091, 0.7624, 0.903], ["Y", 0.5107, 0.699, 0.6594], ["Y", 0.7168, 0.5114, 0.7778], ["O", 0.8077, 0.2327, 0.7493], ["Y", 0.02, 0.3562, 0.9372], ["O", 0.8314, 0.2013, 0.9111], ["Y", 0.3518, 0.129, 0.8127], ["O", 0.8525, 0.6093, 0.9039], ["O", 0.524, 0.5287, 0.9625], ["Ta", 0.781, 0.1428, 0.7844], ["O", 0.2845, 0.4257, 0.7789], ["Ta", 0.4847, 0.9305, 0.7152], ["O", 0.686, 0.836, 0.6342], ["O", 0.849, 0.6955, 0.9608], ["O", 0.4908, 0.176, 0.8505], ["Ta", 0.6747, 0.238, 0.8366], ["O", 0.8315, 0.1625, 0.9622], ["O", 0.1888, 0.9882, 0.8462], ["Ta", 0.4222, 0.3988, 0.8705], ["Ta", 0.1669, 0.1288, 0.6601], ["Ta", 0.0562, 0.0035, 0.7573], ["O", 0.0951, 0.3753, 0.8489], ["Y", 0.0921, 0.8046, 0.819], ["O", 0.0411, 0.6315, 0.846], ["Y", 0.3758, 0.5315, 0.9314], ["O", 0.0117, 0.0051, 0.6307], ["O", 0.3788, 0.5384, 0.864], ["O", 0.7286, 0.4127, 0.8163], ["O", 0.4552, 0.794, 0.7459], ["O", 0.5871, 0.4915, 0.8491], ["Ta", 0.3195, 0.5984, 0.7596], ["O", 0.6533, 0.3173, 0.6355], ["Y", 0.0338, 0.7203, 0.9329], ["Y", 0.9976, 0.9565, 0.8725], ["O", 0.176, 0.4851, 0.9085], ["O", 0.3745, 0.8238, 0.8547], ["Y", 0.4783, 0.5758, 0.8177], ["O", 0.3194, 0.6841, 0.6369], ["Y", 0.3226, 0.9642, 0.8796], ["O", 0.8643, 0.2572, 0.8159], ["O", 0.6735, 0.065, 0.8486], ["O", 0.8913, 0.7785, 0.8429], ["Y", 0.9027, 0.1306, 0.7208], ["O", 0.8471, 0.678, 0.6353], ["O", 0.3014, 0.9207, 0.8006], ["O", 0.8515, 0.5425, 0.7426], ["O", 0.5988, 0.1334, 0.798], ["O", 0.2024, 0.837, 0.9624], ["O", 0.1345, 0.9634, 0.9112], ["O", 0.3037, 0.2582, 0.6864], ["O", 0.1616, 0.2945, 0.635], ["Y", 0.0662, 0.6943, 0.727], ["O", 0.6473, 0.6621, 0.7827], ["Y", 0.3732, 0.827, 0.9376], ["O", 0.6745, 0.9443, 0.7854], ["Y", 0.649, 0.1661, 0.9351], ["O", 0.4174, 0.5474, 0.7321], ["O", 0.1861, 0.3219, 0.9572], ["Y", 0.1161, 0.266, 0.8138], ["O", 0.8038, 0.1487, 0.6327], ["O", 0.2872, 0.8266, 0.7088], ["O", 0.4491, 0.9965, 0.6336], ["O", 0.0383, 0.1512, 0.9099], ["O", 0.9872, 0.4699, 0.6332], ["Ta", 0.1857, 0.1356, 0.9308], ["Y", 0.7025, 0.3299, 0.7237], ["O", 0.5477, 0.3483, 0.7536], ["Y", 0.654, 0.7714, 0.7365], ["O", 0.3063, 0.239, 0.899], ["Y", 0.8594, 0.8538, 0.6613], ["O", 0.6677, 0.4265, 0.6876], ["O", 0.9667, 0.0746, 0.8393], ["O", 0.8784, 0.9258, 0.7365], ["O", 0.0409, 0.6611, 0.682], ["O", 0.9963, 0.519, 0.9585], ["O", 0.317, 0.1582, 0.9592], ["O", 0.6636, 0.3397, 0.9595], ["O", 0.1255, 0.9089, 0.7383], ["Y", 0.853, 0.5132, 0.6604], ["O", 0.9745, 0.866, 0.7878], ["Y", 0.2533, 0.8207, 0.6635], ["Y", 0.8451, 0.0135, 0.9321], ["O", 0.3264, 0.6442, 0.9633], ["O", 0.1519, 0.5724, 0.7474], ["O", 0.4991, 0.52, 0.6351]]}, "definitions": "The barrier for holes is the channel's valence edge less the insulator's, and that for electrons is the insulator's conduction edge less the channel's. By our own rule, the glass's valence edge passes over one filled level for every 20 anions, which in oxides usually puts it 0.2 to 0.7 eV under the highest, and with nitrogen can put it further. Its conduction edge passes over up to as many empty levels that are spread over fewer than ten atoms.", "run_times": ["r²SCAN and HSE06 on the channel's crystal (4 atoms): 11 s on 16 vCPUs (Intel Xeon).", "melt, quench and vibrations of the glass with PET-MAD, 6 runs (97 atoms): 1,615 to 3,636 s each on 4 vCPUs (AMD EPYC).", "r²SCAN relaxation of the glass in the DFT code, 6 runs (97 atoms): 122 to 611 s each on 16 vCPUs (AMD EPYC, Intel Xeon).", "levels of the glass in the DFT code, once with HSE06 and twice with dielectric-dependent PBE0, 6 runs (97 atoms): 213 to 469 s each on 16 vCPUs (AMD EPYC, Intel Xeon).", "melt and quench of the insulator on the channel with PET-MAD, 10 runs (285 atoms): 750 to 3,340 s each on 16 vCPUs (AMD EPYC, Intel Xeon).", "r²SCAN relaxation of the stack in the DFT code, 10 runs (375 atoms): 489 to 903 s each on 16 vCPUs (AMD EPYC, Intel Xeon)."]}